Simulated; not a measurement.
{"formula": "MoMn2Ni9", "space_group": "P4/mmm", "property": "orbital make-up of the electronic states", "method": {"name": "r²SCAN, with Löwdin's projections of the states", "program": "our DFT code", "known_error": "In our tests on 61 crystals, our DFT code and VASP agreed within 0.05 eV on a centre and 1 point on a share nine times in ten, but another choice of orbitals often changes a share by 10 to 60% of itself, and typically moves a centre by 0.1 eV, or by 0.3 for an early metal's d and 0.7 for a metal's p."}, "notes": ["Our DFT code projects the states on free atoms' orbitals, made orthogonal by Löwdin's method, and our own script averages over energy, so counts and shares are approximate.", "A shell's centre is the mean energy of the middle 80% of its filled states, over all its element's atoms, and its marks are the means around their 10% and 90% points. Its count includes its share of the bonds, so a formally empty shell has one too.", "Energies are from the Fermi level, and states are counted down to −12 eV, or −17 for Mo 4d. A shell may have gaps between its marks, so its centre is a mean and needn't be a level. Weight in a distant band can pull a mark far out, and the centre too.", "Densities of states are of both spins, and are converged to about 5%, except beside narrow peaks and in dips. Those at the Fermi level are averaged over about 0.1 eV, so beside a steep edge they take in its tail.", "The rest of the states lies in shells that aren't named, such as most elements' outer s, or in no orbital, as between the atoms. Most metals' empty p shells aren't projected on, so their neighbours' counts and shares take in part of that weight.", "The remaining notes are on the crystal's structure and ground state.", "r²SCAN can give a metal moments that are too large, or that the real one lacks, and can choose the wrong order."], "caution": "The crystal's structure or ground state is in some doubt; see the notes after the results.", "structure": {"cell": {"a": 3.564, "c": 10.731}, "sites": [["Mo", "1a", 0, 0, 0], ["Mn", "2g", 0, 0, 0.3376], ["Ni", "1c", 0.5, 0.5, 0], ["Ni", "2e", 0, 0.5, 0.5], ["Ni", "2h", 0.5, 0.5, 0.3328], ["Ni", "4i", 0, 0.5, 0.1665]], "relaxed_in": "r²SCAN", "starting_structure": "a calculated one from the Alexandria database"}, "values": {"filled_shells": {"Mo 4d": {"electrons_per_atom": 5.4, "centre_eV": -3.65, "lower_mark_eV": -5.6, "upper_mark_eV": -0.9}, "Mn 3d": {"electrons_per_atom": 5.7, "centre_eV": -2.7, "lower_mark_eV": -4.7, "upper_mark_eV": -0.9}, "Ni 3d": {"electrons_per_atom": 8.8, "centre_eV": -2.3, "lower_mark_eV": -4.2, "upper_mark_eV": -0.9}}, "states_at_the_fermi_level_per_eV_per_atom": 0.53, "mean_states_per_eV_per_atom_in_ranges_from_the_fermi_level": {"−1.5 to 0 eV": 1.54, "−0.3 to 0 eV": 0.5, "0 to 0.3 eV": 0.63, "0 to 1.5 eV": 0.69}, "shares_at_the_fermi_level_percent": {"Ni 3d": 74, "Mo 4d": 13, "Mn 3d": 3, "the rest": 10}, "states_at_the_fermi_level_per_eV_per_atom_of_its_element": {"Mo 4d": 0.83, "Mn 3d": 0.1, "Ni 3d": 0.52}}, "ground_state": {"method": "r²SCAN", "program": "our DFT code", "energy_above_hull_meV_per_atom": 21, "magnetic_order": "antiferromagnetic", "kind_of_order_is_decided_in_this_method": false}, "notes_on_the_results": {"notes": ["Within 1.5 eV of the Fermi level the density of states, per eV and atom and averaged over about 0.1 eV, is highest (2.61) at −1.45 eV. Within 1.5 eV of the Fermi level it is lowest (0.36) at +1.30 eV.", "The remaining notes are on the crystal's structure and ground state.", "The magnetic order is undecided, since the lowest states are too close to rank with confidence."]}, "run_times": {"this_property": ["Our DFT code, r²SCAN single point with density of states (24 atoms, 300 k-points, 972-point k-mesh for the density of states, spin-polarised): 81 s on 16 vCPUs (AMD EPYC)."]}}